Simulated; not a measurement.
{"subject": "Diffusion of one Ru adatom on Ru(0001) with Cu in a quarter of its top layer", "series": ["Adatoms on Ru(0001) with Cu in a quarter of its top layer, in which the adatom changes", "Ru adatoms on Ru(0001), with a solute in a quarter of its top layer, in which the solute changes"], "substrate": "The cell has Cu₄Ru₆₀ and one adatom, in 10.79 × 10.79 Å at 60°, and is 21.9 Å high. It was cut from the hcp crystal (a = 2.697 Å in r²SCAN+rVV10, and r²SCAN+rVV10's c/a of 1.577), with close-packed rows along x, and its lowest 32 atoms are held. The added element's arrangement is a chosen model, p(2×2), and wasn't compared with others, such as mixed, clustered or misfitted ones. The clean slab was relaxed in each semilocal method, also from one random shake, which found nothing lower by over 0.02 eV. No other reconstruction was tried, whatever the real face does.", "method": {"r²SCAN+rVV10": "Plane-wave PAW in the DFT code, with a cutoff of 450 eV (the middle of a smooth one), 3 × 3 k-points centred on Γ, Gaussian smearing of 0.15 eV extrapolated to zero, and a dipole correction. Spin is collinear, with a free moment. Each site and saddle is converged to 0.03 eV/Å on DFT's own forces, and each saddle's DFT curvature along its path is negative or nearly zero, unless a doubt says otherwise. Forces had an SCF tolerance of 1e-6 eV an atom, which is looser than the default. Each energy had the default, and the program's search for lower electronic states. In a magnetic slab that search keeps the order of the slab's moments.", "PBEsol": "Converged in the same way at its own lattice constant (-0.2%), with a cutoff of 420 eV. Its points began at r²SCAN+rVV10's, and it had no search of its own for other sites or paths.", "RPBE": "Converged in the same way at its own lattice constant (+1.4%), with a cutoff of 420 eV. Its points began at r²SCAN+rVV10's, and it had no search of its own for other sites or paths.", "search": "The learned potential PET-MAD-S v1.6.0 and then PET-OMAD-S v1.0.0, corrected to this case's 19 r²SCAN+rVV10 points, proposed the structures. From 9 unlike places it found 3 sites and traced 2 paths between sites, and 1 exchange with one surface atom, of which DFT followed the lowest if it came within about 0.6 eV of the hops. Every energy here is DFT's, but which sites a saddle joins, and the stability of each point in other directions, rest on that corrected potential. An exchange that DFT didn't follow can still end far below the adatom's lowest site.", "left_out": "The energies have no zero-point or thermal part, and no spin–orbit coupling. The cell is neutral, and the surface has no defects but those named."}, "known_errors": ["No measurement on a strained, capped, alloyed or partly covered metal was compared. Against 87 measured barriers on flat faces, mostly of metals, r²SCAN+rVV10's median error is 26% (0.08 eV), more often too high than too low, which misses our mark of 20%. Between cases that share an adatom or a substrate and differ by over 0.1 eV, it has the right order in 169 of 186 pairs, with a mean error of 47% of the mean difference. The measurements have errors too, and those of different laboratories sometimes differ severalfold. On the 67 that all three have, the median errors are 25% in r²SCAN+rVV10, 26% in PBEsol and 19% in RPBE.", "Against 26 measured adsorption energies of metal atoms, nearly all on metals, r²SCAN+rVV10's median error is 26% (0.53 eV; always guessing the measured median gives 15%), and it binds too strongly in 21. That misses our mark of 10%.", "A harder search from other starts, begun on another potential, was made for 24 random cases of this sort. It changed none of 31 barriers by over 0.03 eV, and 2 more had a value in only one of the searches. Rearranged structures are only met by chance, and it met one over 0.1 eV below the usual search's lowest in 1 of those cases. In one its lowest site was 1.6 eV (20%) higher.", "In 15 random cases on flat metals, two more layers with a finer k-mesh and more vacuum changed barriers by a mean of 0.01 eV (2% of their mean size) and at most 0.03 eV, and adsorption energies by a mean of 0.04 eV (1% or less of their mean size) and at most 0.14 eV. In 1 case the larger cell gave no barrier. In one more the two cells' lowest sites were unlike structures, 2.8 eV apart.", "In 11 random cases on flat metals, a wider cell changed barriers by a mean of 0.01 eV (3% of their mean size) and at most 0.07 eV, and adsorption energies by a mean of 0.04 eV (1% of their mean size) and at most 0.11 eV. In one more the two cells' lowest sites were unlike structures, 1.1 eV apart."], "meanings": "An adsorption energy is from the clean slab and the free atom, and is negative where the atom binds. A barrier for hopping is the highest saddle on the lowest route that was found from the adatom's lowest site to a copy of it, less that site's energy. A structure counts as rearranged, and not as a site, if an atom of the slab has left its place, or if the adatom lies over 2 Å below where it would touch the slab from above (by covalent radii).", "doubts": ["Some of these results are doubtful; see the notes after them."], "energies_eV": {"barrier for hopping, in the easiest direction": {"r²SCAN+rVV10": 1.074, "PBEsol": 1.305, "RPBE": 1.271}, "adsorption energy": {"r²SCAN+rVV10": -5.54, "PBEsol": -6.552, "RPBE": -5.079}}, "agreement_between_methods": ["The barrier for hopping spans 0.231 eV among these 3 methods, or 19% of their mean size.", "The adsorption energy spans 1.473 eV among these 3 methods, or 26% of their mean size.", "They agree on the sign of each energy that more than one of them gives."], "rates_per_second": {"about": "At 25, 100, 250 and 400 °C, for crossing one copy of that saddle from the site that its barrier counts from, by transition-state theory with no tunnelling or recrossing. Every method takes r²SCAN+rVV10's prefactors, which treat the adatom alone, on a held slab, as a quantum harmonic oscillator. The prefactors haven't been checked against measurements, and an error of 0.1 eV in a barrier changes a rate 49-fold at 25 °C and 5.6-fold at 400 °C.", "hopping, in the easiest direction": {"prefactor": "5.5e12, 5.5e12, 5.4e12, 5.4e12 (from vibrations of 4.0, 4.0 and 6.6 THz at the site, and 3.9 and 5.1 THz across the saddle)", "r²SCAN+rVV10": "3.9e-6, 1.7e-2, 2.4e2, 4.9e4", "PBEsol": "4.8e-10, 1.3e-5, 1.5e0, 9.1e2", "RPBE": "1.8e-9, 3.7e-5, 3.1e0, 1.6e3", "fastest_over_slowest": "8.0e3, 1.3e3, 1.7e2, 54"}}, "routes_in_r²SCAN+rVV10": {"barrier for hopping, in the easiest direction": "Routes of this height span the whole plane. On the corrected potential one of them has 2 moves, of 2.7 and 2.7 Å, and advances by (2.7, -4.7) Å."}, "sites_and_saddles_in_r²SCAN+rVV10": {"lowest site": {"place": "an hcp hollow (above an atom of the second layer)", "nearest_neighbours_A": "3 Ru at 2.35", "height_over_the_clean_slab's_outermost_atom_A": 1.5, "most_displaced_atom_of_the_slab": "Ru, by 0.20 Å", "adatom's_Bader_charge_e": -0.07, "adatom's_Hirshfeld_moment_muB": 0.0, "change_in_the_work_function_eV": -0.34, "atoms_around_the_adatom_A": "Ru 0.00 0.00 0.00; Ru 0.00 1.76 -1.55; Ru 1.53 -0.88 -1.55; Ru -1.53 -0.88 -1.55; Cu -2.71 1.56 -1.48; Cu 0.00 -3.13 -1.48; Cu 2.71 1.56 -1.48; Ru 0.00 0.00 -3.66"}, "saddle of the hop": {"energy_over_the_lowest_site_eV": 1.074, "place": "0.2 Å from a bridge", "nearest_neighbours_A": "1 Ru at 2.31, 1 Cu at 2.40, 1 Ru at 2.70", "height_over_the_clean_slab's_outermost_atom_A": 1.7, "most_displaced_atom_of_the_slab": "Cu, by 0.21 Å", "adatom's_Bader_charge_e": 0.03, "adatom's_Hirshfeld_moment_muB": 2.17, "cell's_moment_muB": 7.42, "change_in_the_work_function_eV": -0.38, "adatom's_rough_share_of_the_motion_along_the_path": 0.88, "atoms_around_the_adatom_A": "Ru 0.00 0.00 0.00; Ru -0.87 1.14 -1.80; Cu 0.61 -1.52 -1.75; Ru 1.85 0.92 -1.73; Ru -2.11 -1.32 -1.75; Ru 0.52 3.38 -1.81; Ru 3.25 -1.33 -1.81; Ru -0.80 -0.55 -3.86; Ru -3.51 1.02 -1.81"}, "other site 1": {"energy_over_the_lowest_site_eV": 0.464, "place": "an fcc hollow (above no atom of the second layer)", "nearest_neighbours_A": "3 Ru at 2.32", "height_over_the_clean_slab's_outermost_atom_A": 1.48, "most_displaced_atom_of_the_slab": "Ru, by 0.30 Å", "adatom's_Bader_charge_e": -0.06, "adatom's_Hirshfeld_moment_muB": 0.0, "change_in_the_work_function_eV": -0.26, "atoms_around_the_adatom_A": "Ru 0.00 0.00 0.00; Ru 1.57 0.90 -1.46; Ru -1.57 0.90 -1.46; Ru 0.00 -1.81 -1.46; Cu 2.71 -1.56 -1.45; Cu 0.00 3.13 -1.45; Cu -2.71 -1.56 -1.45; Ru 1.34 -0.78 -3.63; Ru 0.00 1.55 -3.63; Ru -1.35 -0.78 -3.63"}, "other site 2": {"energy_over_the_lowest_site_eV": 0.669, "place": "0.4 Å from an hcp hollow (above an atom of the second layer)", "nearest_neighbours_A": "2 Ru at 2.32, 1 Cu at 2.56", "height_over_the_clean_slab's_outermost_atom_A": 1.63, "most_displaced_atom_of_the_slab": "Ru, by 0.21 Å", "adatom's_Bader_charge_e": -0.01, "adatom's_Hirshfeld_moment_muB": 1.51, "cell's_moment_muB": 1.41, "change_in_the_work_function_eV": -0.37, "atoms_around_the_adatom_A": "Ru 0.00 0.00 0.00; Ru -1.20 -1.06 -1.68; Ru 0.32 1.57 -1.68; Cu 1.73 -1.00 -1.61; Ru -2.33 1.34 -1.70; Ru 0.36 -3.32 -1.74; Ru 3.06 1.35 -1.74; Ru 0.32 -0.19 -3.78"}}, "clean_surface": {"work_function_eV": {"r²SCAN+rVV10": 5.0, "PBEsol": 5.04, "RPBE": 4.71}, "top_layer's_d_band_centre_from_the_Fermi_level_eV": {"r²SCAN+rVV10": {"Cu": -2.68, "Ru": -1.52}}, "largest_Hirshfeld_moment_of_an_atom_muB": {"r²SCAN+rVV10": 0.28, "PBEsol": 0.0, "RPBE": 0.0}}, "free_atom": {"moment_muB": {"r²SCAN+rVV10": 4.0, "PBEsol": 4.0, "RPBE": 4.0}}, "notes_on_the_results": {"doubts": ["The clean slab is magnetic in r²SCAN+rVV10 (up to 0.28 μB on an atom), but not in PBEsol and RPBE. That magnetism may be an error of the functional, which its values then carry."]}, "run_times": ["r²SCAN+rVV10 relaxation of a bulk metal in the DFT code (2 atoms): 12 s on 8 vCPUs (AMD EPYC).", "r²SCAN+rVV10 relaxation of a clean slab (64 atoms): 1,483 s on 16 vCPUs (AMD EPYC).", "search for sites and paths on the learned potential PET-MAD-S v1.6.0 (65 atoms): 229 s on 8 vCPUs (AMD EPYC).", "r²SCAN+rVV10 single points that steer the search in the DFT code, 5 runs (65 atoms): 186 to 481 s each on 16 vCPUs (AMD EPYC).", "search for sites and paths on the learned potential PET-OMAD-S v1.0.0, corrected to the DFT points so far, 4 runs (65 atoms): 80 to 154 s each on 8 vCPUs (AMD EPYC).", "r²SCAN+rVV10 points that settle a minimum, and its search for lower states, in the DFT code, 3 runs (65 atoms): 759 to 993 s each on 16 vCPUs (AMD EPYC).", "r²SCAN+rVV10 points that settle a saddle, and its search for lower states, in the DFT code (65 atoms): 1,197 s on 16 vCPUs (Intel Xeon).", "r²SCAN+rVV10 single point of a clean slab, with the search for lower states, in the DFT code (64 atoms): 2,920 s on 16 vCPUs (AMD EPYC).", "r²SCAN+rVV10 states of a free atom in the DFT code (1 atoms): 40 s on 8 vCPUs (AMD EPYC).", "r²SCAN+rVV10 single points for the adatom's vibrations in the DFT code, 2 runs (65 atoms): 137 to 729 s each on 16 vCPUs (AMD EPYC).", "PBEsol relaxation of a bulk metal in the DFT code (2 atoms): 8 s on 8 vCPUs (AMD EPYC).", "PBEsol relaxation of a clean slab, 2 runs (64 atoms): 28 to 269 s each on 16 vCPUs (AMD EPYC).", "PBEsol single point of a clean slab, with the search for lower states, in the DFT code (64 atoms): 269 s on 16 vCPUs (AMD EPYC).", "PBEsol states of a free atom in the DFT code (1 atoms): 14 s on 8 vCPUs (AMD EPYC).", "PBEsol points that settle a minimum, and its search for lower states, in the DFT code (65 atoms): 287 s on 16 vCPUs (AMD EPYC).", "PBEsol points that settle a saddle, and its search for lower states, in the DFT code (65 atoms): 1,506 s on 16 vCPUs (AMD EPYC).", "RPBE relaxation of a bulk metal in the DFT code (2 atoms): 8 s on 8 vCPUs (AMD EPYC).", "RPBE relaxation of a clean slab, 2 runs (64 atoms): 25 to 265 s each on 16 vCPUs (AMD EPYC).", "RPBE single point of a clean slab, with the search for lower states, in the DFT code (64 atoms): 279 s on 16 vCPUs (AMD EPYC).", "RPBE states of a free atom in the DFT code (1 atoms): 16 s on 8 vCPUs (AMD EPYC).", "RPBE points that settle a minimum, and its search for lower states, in the DFT code (65 atoms): 624 s on 16 vCPUs (Intel Xeon).", "RPBE points that settle a saddle, and its search for lower states, in the DFT code (65 atoms): 387 s on 16 vCPUs (AMD EPYC)."]}